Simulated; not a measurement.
{"formula": "Ta2NbO7F", "space_group": "Cmmm", "property": "lattice thermal conductivity", "of": {"temperature_K": 300}, "method": {"name": "harmonic phonons by finite displacements in r²SCAN", "program": "Our DFT code for the forces and phonopy 4.13 for the interpolation, with our own scripts for the force constants and sums", "known_error": "In our tests of r²SCAN, 11 of 136 crystals with a measured structure had an imaginary mode, and in 7 crystals whose lowest mode was at 20i to 73i cm⁻¹, VASP's lay within 9 cm⁻¹ of it."}, "notes": ["The values leave out spin–orbit coupling.", "The remaining notes are on the crystal's structure and ground state.", "The gap in r²SCAN is typically 20 to 30% too narrow, by our tests."], "caution": "Some of these results are doubtful; see the notes after them.", "structure": {"cell": {"a": 6.445, "b": 10.713, "c": 3.842}, "sites": [["Ta", "4i", 0, 0.3019, 0], ["Nb", "2a", 0, 0, 0], ["O", "2d", 0, 0, 0.5], ["O", "4j", 0, 0.3147, 0.5], ["O", "8p", 0.1913, 0.1464, 0], ["F", "2b", 0.5, 0, 0]], "relaxed_in": "r²SCAN", "starting_structure": "a calculated one, made by putting other elements into a structure from the Materials Project or the Crystallography Open Database and relaxing it with the learned potential PET-OMat"}, "values": {"conductivity_W_per_m_K": null}, "ground_state": {"method": "r²SCAN", "program": "our DFT code", "energy_above_hull_meV_per_atom": 11, "magnetic_order": "none"}, "notes_on_the_results": {"notes": ["No conductivity was calculated, since the Boltzmann equation needs every phonon to be real.", "There are imaginary modes at 3 of the 9 wavevectors that were calculated. The lowest calculated mode is 193i cm⁻¹ at Γ. It has 67% of its kinetic energy on Nb and 32% on O, and moves the atoms mostly along c. Nb moves furthest. So the crystal would distort at 0 K, unless zero-point motion prevents it. Heat can make such a structure stable, which harmonic phonons can't show."]}, "run_times": {"this_property": ["Our DFT code, r²SCAN single point (11 atoms, 256 k-points): 13 s on 4 vCPUs (AMD EPYC).", "Our DFT code, r²SCAN single point, 74 runs: from 8 s (11 atoms, 256 k-points) to 53 s (44 atoms, 64 k-points) on 16 vCPUs (AMD EPYC), summing to 27 min.", "Our DFT code, r²SCAN DFPT permittivity and Born charges with their ground state (11 atoms, 120 k-points, further k-points of its own for the field's response): 10 s on 16 vCPUs (AMD EPYC).", "phonopy, phonon spectrum and thermal properties from given force constants (11 atoms): 7 s on 4 vCPUs (Intel Xeon).", "phonopy, phonon density of states from given force constants (11 atoms): 4 s on 4 vCPUs (Intel Xeon).", "Together these used 7.4 vCPU-hours."]}}